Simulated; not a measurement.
{"formula": "K2BaMo2O8", "space_group": "R-3m", "property": "relaxed structure and formation energy", "method": {"name": "r²SCAN", "program": "dft", "known_error": "On oxides and halides in our tests, it missed measured formation enthalpies by 0.07 eV per atom and volumes by 1% on average. Its competing phases and elements may have used any of our builds. Put on one zero, their energies agreed within 0.13 meV per atom in nine of ten, but about one magnetic run in fifty ended in another state."}, "notes": ["The hull is built from a list of measured and predicted phases of these elements, in the same method. Most of those were relaxed by a learned potential and then loosely by DFT, which in a few left the potential's cell as it was.", "In our tests the cohesive energies of 22 transition metals missed by 0.4 eV per atom on average, and a compound carries its elements' errors in proportion.", "A label such as O1 counts that element's sites, in the structure's order.", "The formation energy is relative to bcc K, bcc Ba, bcc Mo and O₂ molecules.", "Our list of phases has no other structure of this formula, so none was compared.", "In a wide-gap oxide of Ti, V, Nb, Ta, Mo or W, the gap in r²SCAN is typically 0 to 15% below the measured edge of absorption, by our tests."], "caution": "Some of these results are doubtful; see the notes after them.", "values": {"formation_energy_eV_per_atom": -2.508, "energy_above_hull_meV_per_atom": 0, "cohesive_energy_eV_per_atom": 5.41, "band_gap_eV": 4.89, "gap_is_direct": false, "least_direct_gap_eV": 5.03, "density_g_per_cm3": 4.0, "volume_Å3_per_atom": 17.11, "magnetic_order": "none", "dimensions_of_bonding": 3, "is_polar": false, "nearest_neighbours_Å": {"Mo–O": 1.76, "K–O": 2.68, "Ba–O": 2.74}, "neighbours": {"K": "10 O (1 at 2.68, 3 at 2.77 and 6 at 3.12 Å)", "Ba": "12 O (6 at 2.74 and 6 at 3.47 Å) [distorted BaO₁₂ icosahedron]", "Mo": "4 O (1 at 1.76 and 3 at 1.77 Å) [MoO₄ tetrahedron]", "O1": "1 Mo at 1.76 Å, 1 K at 2.68 Å and 3 Ba at 3.47 Å", "O2": "1 Mo at 1.77 Å, 1 Ba at 2.74 Å and 3 K (1 at 2.77 and 2 at 3.12 Å)"}, "shortest_distances_of_other_pairs_Å": {"K–K": 3.69, "K–Mo": 3.74, "Ba–Mo": 3.78}, "lowest_mixture_of_other_formulas": [{"formula": "K2MoO4", "space_group": "C2/m", "share_of_atoms": 0.538, "formation_energy_eV_per_atom": -2.282, "structure_is_from": "the Materials Project"}, {"formula": "BaMoO4", "space_group": "I4_1/a", "share_of_atoms": 0.462, "formation_energy_eV_per_atom": -2.761, "structure_is_from": "the Materials Project"}], "energy_above_that_mixture_meV_per_atom": -5}, "structure": {"cell": {"a": 5.999, "c": 21.411}, "sites": [["K", "6c", 0, 0, 0.1963], ["Ba", "3a", 0, 0, 0], ["Mo", "6c", 0, 0, 0.4041], ["O", "6c", 0, 0, 0.3217], ["O", "18h", 0.1613, 0.8387, 0.5694]], "relaxed_in": "r²SCAN", "before_relaxation": {"source": "a calculated one from the Materials Cloud three-dimensional crystals database, as copied in the data set Massive Atomic Diversity", "space_group": "R-3m", "cell": {"a": 5.975, "c": 21.258}, "sites": [["K", "6c", 0, 0, 0.1961], ["Ba", "3a", 0, 0, 0], ["Mo", "6c", 0, 0, 0.4038], ["O", "6c", 0, 0, 0.3207], ["O", "18h", 0.1623, 0.8377, 0.5695]]}}, "notes_on_the_results": {"notes": ["A learned potential took the relaxation's first steps, and DFT finished it. Its relaxation looked for no distortion of lower symmetry, except any that an order of spins or orbitals brings. A separate calculation of its harmonic phonons, in the same method, gave an imaginary mode. That may mean that the crystal would distort at 0 K. These values are for the structure as given.", "Through its 12 O, Ba shares edges with 6 Ba and 6 Mo. Through its 4 O, Mo shares edges with 3 Ba. That count leaves out K.", "No moments survive from a start with parallel spins.", "The band gap is indirect, from Γ to the zone-boundary point k = (0.5, 0, 0.5). The least direct gap lies at a point near k = (0.44, 0, 1.01). Here k is in the reciprocal axes of the conventional cell."]}, "run_times": {"relaxation_and_ground_state": ["r²SCAN single point, 2 runs (13 atoms): 9 s (50 k-points, spin-polarised) and 10 s (196 k-points) on 4 vCPUs (AMD EPYC).", "r²SCAN relaxation (13 atoms, 50 k-points, 5 steps): 10 s on 4 vCPUs (AMD EPYC).", "r²SCAN single point with band energies, 3 runs (13 atoms, 50 k-points): from 7 s (bands at 30 k-points) to 11 s (bands at 49 k-points) on 4 vCPUs (AMD EPYC), summing to 26 s.", "Together these used 3.7 vCPU-minutes."]}}